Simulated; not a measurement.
{"formula": "YFe", "space_group": "P6_3/mmc", "property": "Bader charges", "method": {"name": "r²SCAN+rVV10, with Bader's analysis of the density", "program": "our DFT code", "known_error": "In our tests on over 100 crystals, our DFT code's and VASP's mean charges of an element differed by 0.01 e in the median, and by about 0.3 e at most, in perchlorates, where our DFT code's match a calculation with all the electrons."}, "notes": ["Sites are numbered by element in the order of the structure's list, and are given only where an element's atoms differ by 0.05 e or more.", "A Bader charge is not an oxidation state: in a salt it's usually smaller, and in an alloy it also counts how the atoms share the space.", "Our own script averages the atoms' charges, and gives any maximum of the density on a bond between two like atoms of a non-metal or metalloid to those atoms.", "Electrons between the atoms, as in an electride, count as an atom's unless the density has a maximum there.", "The remaining notes are on the crystal's structure and ground state.", "r²SCAN puts the magnetic metals Cr, Fe and Co too low in energy beside many of their compounds, so one that has been made can seem unstable, most of all where that element is among its competing phases.", "r²SCAN+rVV10 can give a metal moments that are too large, or that the real one lacks, and can choose the wrong order."], "caution": "The crystal's structure or ground state is in some doubt; see the notes after the results.", "values": {"mean_charges_e": {"Y": 1.12, "Fe": -1.12}, "charges_of_unlike_sites_e": {"Fe1": -1.07, "Fe2": -1.17}, "mean_basin_volumes_Å3": {"Y": 25.0, "Fe": 20.8}}, "structure": {"cell": {"a": 3.85, "c": 14.294}, "sites": [["Y", "4f", "1/3", "2/3", 0.6142], ["Fe", "2b", 0, 0, 0.25], ["Fe", "2c", "1/3", "2/3", 0.25]], "relaxed_in": "r²SCAN+rVV10", "starting_structure": "a calculated one from the Alexandria database"}, "ground_state": {"method": "r²SCAN+rVV10", "program": "our DFT code", "energy_above_hull_meV_per_atom": 161, "magnetic_order": "antiferromagnetic"}, "notes_on_the_results": {"notes": ["The remaining notes are on the crystal's structure and ground state.", "Another structure of this formula, one built by analogy in space group Pnma, lies 26 meV per atom below the crystal."]}, "run_times": {"this_property": ["Our DFT code, r²SCAN+rVV10 single point with Bader charges (8 atoms, 676 k-points, spin-polarised): 47 s on 16 vCPUs (AMD EPYC)."]}}